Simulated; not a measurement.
{"formula": "Ag2CdSiTe2Se2", "space_group": "C2", "property": "point defect", "of": {"defect": "Se on Te's site"}, "method": {"name": "HSE06 supercell at one k-point, with the atoms held where r²SCAN+rVV10 left them after a search in PBEsol, and corrected for its size", "program": "VASP 6.6.1, with our DFT code for the band gap and the permittivities, and pydefect 0.10.1 for the correction"}, "notes": ["Charges from +2 to −2 were calculated, in a supercell of 48 atoms whose images lie 11.4 Å apart. There, at one mean-value k-point, away from Γ, VASP relaxed 15 defect structures with PBEsol, and then, with r²SCAN+rVV10, the best at each charge that the defect held. A relaxation stops, often at its first step in the second functional, once it is predicted to gain under 4 meV more in the first or 8 meV in the second, and that gain is counted. One that runs out of steps may have up to 50 meV left. The size correction (after Kumagai and Oba) uses a static permittivity of 10.2 to 11.5 by axis.", "An electron that might trap itself beside it wasn't sought. Only the nearest neighbours are listed, so longer bonds may be left out.", "The remaining notes are on the crystal's structure and ground state.", "r²SCAN+rVV10 puts Cu's and Ag's filled d levels too high, so such a compound's gap is typically 0.6 to 1.1 eV too narrow, and can close.", "With spin–orbit coupling a gap in r²SCAN+rVV10 is usually too narrow, so it needn't be nearer the real one than the gap without."], "values": {"host_band_gap_eV": 1.33, "stable_charges": [0], "transition_levels": []}, "structure": {"cell": {"a": 13.541, "b": 6.044, "c": 6.004, "beta": 114.75}, "sites": [["Ag", "4c", 0.2487, 0, 0.2842], ["Cd", "2a", 0, 0.533, 0], ["Si", "2b", 0, 0.051, 0.5], ["Te", "4c", 0.1277, 0.8039, 0.8387], ["Se", "4c", 0.1102, 0.253, 0.3738]], "relaxed_in": "r²SCAN+rVV10", "starting_structure": "a calculated one from the Open Quantum Materials Database"}, "ground_state": {"method": "r²SCAN+rVV10", "program": "our DFT code", "energy_above_hull_meV_per_atom": 60, "magnetic_order": "none"}, "notes_on_the_results": {"notes": ["VASP then ran HSE06 on one of the defect's structures and on the perfect cell, with the atoms held. Those are the states that were stable in r²SCAN or might become so, and the hybrid hasn't tested any other charge. The valence-band top is the perfect cell's highest level, moved by r²SCAN's step from its k-point to the true top, and the gap of 1.3 eV is HSE06's by our DFT code. These values leave out spin–orbit coupling, which narrows the ground state's gap by 0.11 eV.", "The defect is neutral at every Fermi level, with no level found in the gap. No positive state was found to be stable in the gap. No negative state was found to be stable in the gap.", "Counting from the valence-band top, the study from r²SCAN+rVV10's energies, in the same gap, has no level in the gap.", "At a charge of 0, it has 1 Si at 2.32 Å, 2 Ag at 2.64 to 2.69 Å and 1 Cd at 2.70 Å, where Te had 1 Si at 2.53 Å, 2 Ag at 2.75 to 2.78 Å and 1 Cd at 2.83 Å."], "on_the_method": {"known_error": "This sort of defect wasn't checked systematically, but donors' levels deeper than 0.1 eV were 0.3 eV from measured ones on average, and anion vacancies' 0.5 eV."}}, "run_times": {"this_property": ["Our DFT code, r²SCAN single point, 2 runs (8 atoms): 10 s (48 k-points) and 22 s (200 k-points) on 4 vCPUs.", "Our DFT code, r²SCAN single point with band energies, 3 runs (8 atoms, 96 k-points): from 16 s (bands at 17 k-points) to 44 s (bands at 180 k-points) on 4 vCPUs, summing to 96 s.", "Our DFT code, HSE06 single point with band energies (8 atoms, 75 k-points, bands at 2 k-points): 2.4 min on 16 vCPUs (AMD EPYC).", "Our DFT code, HSE06 single point (8 atoms, 75 k-points): 1.8 min on 16 vCPUs (AMD EPYC).", "Our DFT code, r²SCAN single point with band energies (8 atoms, 100 k-points, bands at 4 k-points): 16 s on 4 vCPUs (AMD EPYC).", "Our DFT code, r²SCAN DFPT Γ-point phonons, permittivity and Born charges with their ground state (8 atoms, 96 k-points, 648-point k-mesh for the density and further k-points of its own for the field's response): 3.2 min on 16 vCPUs (AMD EPYC).", "pydefect, finite-size charge corrections, 12 runs: 2 s each on 4 vCPUs (AMD EPYC), summing to 24 s.", "Its runs, timed or not, include those on the perfect crystal, and the semilocal search for the defect's structures."]}}